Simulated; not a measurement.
{"formula": "CsLiVCl6", "space_group": "P312", "property": "magnetic ground state among collinear orders", "method": {"name": "r²SCAN+U+rVV10 (U = 1 eV on V)", "program": "dft", "known_error": "On oxides and halides with a U in our tests, it told rightly whether a magnet has a net moment or is an antiferromagnet in 158 of 184, missed measured ordered moments by 0.3 μB on average, and gave an order to 10 of 11 that really have none. Its competing phases and elements may have used any of our builds. Put on one zero, their energies agreed within 0.13 meV per atom in nine of ten, but about one magnetic run in fifty ended in another state."}, "notes": ["The moments are spins alone, and a site's is that within a sphere whose radius is about 0.4 of its atom's shortest bond.", "In our tests on five chlorides and bromides, the gap in r²SCAN with a U was up to 1.5 eV too narrow.", "A U can give moments to a compound with one d electron that really has none, as it does the metal SrVO₃, and VO₂, whose ions really pair."], "caution": "Some of these results are doubtful; see the notes after them.", "values": {"magnetic_order": "ferromagnetic", "kind_of_order_is_decided_in_this_method": false, "net_moment_μB_per_formula_unit": 1.0, "magnetisation_T": 0.044, "site_moments_μB": {"V": 1.0}, "list_of_orders": [{"order": "spins opposed in none of the V–V pairs at 6.31 Å and all at 7.66 Å", "energy_meV_per_magnetic_atom": 0.0}, {"order": "parallel spins", "energy_meV_per_magnetic_atom": 0}, {"order": "spins opposed in 2/3 of the V–V pairs at 6.31 Å and all at 7.66 Å", "energy_meV_per_magnetic_atom": 0.7}, {"order": "spins opposed in 2/3 of the V–V pairs at 6.31 Å and none at 7.66 Å", "energy_meV_per_magnetic_atom": 0.8}]}, "structure": {"cell": {"a": 6.31, "c": 7.664}, "sites": [["Cs", "1a", 0, 0, 0], ["Li", "1d", "1/3", "2/3", 0.5], ["V", "1f", "2/3", "1/3", 0.5], ["Cl", "6l", 0.3806, 0.0219, 0.6753]], "relaxed_in": "r²SCAN+U+rVV10 (U = 1 eV on V)", "starting_structure": "a calculated one from the Alexandria database"}, "ground_state": {"method": "r²SCAN+U+rVV10", "program": "dft", "energy_above_hull_meV_per_atom": 61}, "notes_on_the_results": {"notes": ["By their coarse meshes of k-points, the list's energies can be several meV off.", "The lowest orders that were compared lie within 1 meV per magnetic atom of each other, so in this method the crystal would order only below about 10 K, if at all, unless other pairs of spins couple more strongly.", "The magnetic order is undecided, since the lowest states are too close to rank with confidence. One of them has opposed spins and no net moment, and the values are for another.", "This is the lowest state found from five collinear starts. The list's distances and energies, per V, are from rougher runs with fewer k-points, on the structure relaxed from parallel spins. With the full k-points, and relaxed only where that promised a gain, the best other state lies within 0.1 meV per V of it. The list leaves out the state without moments, which lies at +848.", "The electrons with a U may settle in several states, and this is the lowest that a search found in this cell."]}}